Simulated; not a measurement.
{"material": "amorphous SiO₂/largely crystalline HfO₂ with an oxide layer of 75% Sn and 25% Ca", "family": "dipole layers between amorphous silica and largely crystalline hafnia", "design": {"dopant": "Ca", "codopant": "Sn", "share": 75}, "added_cations_1e14_per_cm2": {"Ca": 1.81, "Sn": 5.44}, "method": "Learned potentials made this structure. NEP89 quenched the two films, and PET-MAD relaxed them, and then, with every mass set to 25 u, melted the middle of the stack at 5000 K, held it at 3200 K for 4.5 ps, cooled it to 1400 K in 9 ps and then to 100 K, and relaxed it. r²SCAN at 500 eV (PAW, Γ point, dipole correction) then relaxed it for up to 12 steps, towards 0.12 eV/Å. Atoms tagged 0 stayed where the potentials put them, and those tagged 2 moved as one body. The undoped stacks' and crystalline oxides' values were calculated beforehand in the DFT code, with the same PAW files. A threshold shift is the vacuum step of a blank, which is the same stack with a layer of HfO₂, less this stack's.", "check_against_measurements": "This method missed its check: for six elements, differences between mean shifts were 0.32 V off, where 0.25 was allowed and predicting no change gives 0.44. That supports a large change's direction, and not its size. The other quantities are unchecked. No measured shift was compared for Ca. No measured shift was compared for Sn.", "limits": "There is no silicon channel, gate metal or fixed charge, and the layer was put at the interface by hand. The potentials have no explicit long-range electrostatics. PET-MAD's energies favour large dipoles more than r²SCAN's do, so it probably exaggerates differences between layers. The slab's free faces can set its gap. The melt's height is fixed by an assumed volume for each oxide, which the added thickness mostly repeats.", "note": "This is one small glass. Its step scatters from glass to glass by 0.6 to 1.2 V, depending on the layer, so only the mean of many is a prediction. A state's shares are as the DFT code divides it among the atoms, and another division would give other shares.", "zero_of_the_shifts": "The blank only adds HfO₂ to HfO₂, which should shift nothing, yet its vacuum step lies 0.26 ± 0.05 V from that of the stack with no layer, for an unknown cause. So the zero of these shifts is unsure by about that much, and those from the blank were mostly more negative than the measured ones. This layer's mean shift is negative from the blank and positive from the stack with no layer, so the calculation doesn't show which way it moves a threshold.", "threshold_shift_of_all_cells_V": {"mean": -0.205, "standard_error": 0.081, "cells": 120, "mean_from_the_stack_with_no_layer": 0.043}, "left_out_of_the_mean_because": "the gap was under 0.2 eV", "r2SCAN": {"vacuum_step_hafnia_less_silica_eV": -1.475, "slab_gap_eV": 0.011, "highest_filled_state_shares": {"Si": 0.03, "O": 0.95, "Hf": 0.01, "Sn": 0.01, "Ca": 0.0}, "lowest_empty_state_shares": {"Si": 0.02, "O": 0.78, "Hf": 0.0, "Sn": 0.19, "Ca": 0.0}, "threshold_shift_V": -0.141, "largest_force_left_eV_per_angstrom": 0.085, "dopants": {"Ca": {"effective_coordination_number": 6.58, "oxygen_bond_angstrom": 2.451, "share_of_its_oxygens_on_Si": 0.31, "share_of_its_oxygens_on_Hf": 0.62}, "Sn": {"effective_coordination_number": 4.7, "oxygen_bond_angstrom": 2.041, "share_of_its_oxygens_on_Si": 0.29, "share_of_its_oxygens_on_Hf": 0.52}}, "Si_O_Si_bridges": 44, "oxygens_on_one_Si": 8, "O_O_bonds": 0}, "structure_from_the_learned_potentials": {"cell_angstrom": [10.5, 10.5, 29.0], "elements": "Si O Si O O O O O O Si O O O O Si Si O Si O Si O O O O Si O Si Si O O Si O O Si Si Si O O O Si O Si O O O Si Si Si Si O O O O O O O O O O O Si Si O O Si O O Si O O O O Hf O O O O O O O O O O O Hf Hf Hf O Hf O O O O O Hf Hf O O Hf O Hf O O O Hf O O O O Hf Hf O O Hf O O O O Hf Hf O O Hf Hf O O Hf O O Hf O O O Hf Hf O O O Hf O Hf O Hf O O O Sn O O O Sn O Ca O Sn O O Sn Sn Ca O O Sn O O O", "tags": "1110101011001010111000011000011000001001101011011110011011100010000111001111212221121112122211122121222212112221222121112112111221111221122122221111111111111111111111", "positions_angstrom": [[3.975, 9.824, 11.546], [0.327, 0.827, 10.355], [0.237, 8.458, 13.09], [9.895, 1.526, 6.14], [9.353, 7.928, 13.81], [2.95, 8.216, 5.418], [0.014, 9.893, 12.427], [3.954, 6.67, 8.842], [6.7, 1.709, 11.631], [6.984, 0.097, 11.469], [7.539, 0.433, 5.371], [5.524, 9.154, 5.342], [0.889, 7.395, 11.978], [8.316, 4.594, 7.783], [7.772, 7.352, 13.89], [4.426, 3.384, 8.665], [2.027, 2.725, 10.277], [7.258, 4.361, 8.968], [9.248, 1.96, 11.908], [0.412, 2.685, 6.682], [1.203, 8.597, 7.329], [1.874, 0.763, 8.307], [1.94, 2.366, 6.266], [7.247, 5.595, 10.019], [8.091, 5.6, 11.396], [10.326, 4.081, 6.118], [7.068, 9.426, 5.813], [8.041, 10.284, 8.412], [0.317, 2.795, 8.311], [6.036, 8.147, 9.562], [0.02, 0.962, 11.954], [9.375, 7.399, 7.363], [2.1, 6.208, 6.912], [9.219, 7.242, 5.746], [4.06, 9.236, 6.072], [2.875, 1.327, 7.117], [1.953, 5.011, 13.909], [3.12, 4.274, 8.337], [8.546, 5.795, 5.42], [7.932, 2.726, 11.387], [5.577, 9.857, 11.637], [1.636, 7.568, 6.139], [7.532, 6.707, 12.423], [5.764, 4.244, 8.312], [7.852, 3.102, 9.809], [3.375, 2.419, 11.146], [8.265, 1.59, 6.248], [4.532, 8.178, 9.082], [0.389, 6.763, 10.512], [4.571, 3.018, 10.224], [7.706, 10.326, 10.004], [0.289, 7.352, 5.213], [3.415, 0.221, 6.073], [9.662, 5.814, 10.971], [3.585, 8.871, 10.273], [9.588, 9.929, 8.076], [7.909, 4.163, 12.146], [1.111, 1.628, 12.914], [7.777, 6.448, 15.215], [7.849, 1.303, 7.827], [10.303, 8.498, 8.126], [2.657, 5.803, 8.386], [1.512, 6.003, 9.605], [7.112, 9.356, 7.445], [8.732, 4.411, 6.239], [4.313, 8.902, 7.623], [8.168, 8.371, 5.211], [1.104, 1.782, 9.332], [0.964, 1.67, 18.085], [10.407, 8.047, 9.665], [4.19, 2.051, 7.763], [7.878, 3.098, 5.746], [4.208, 10.019, 18.234], [4.303, 3.158, 19.916], [9.233, 5.929, 18.044], [9.467, 3.399, 17.933], [0.76, 4.227, 23.788], [9.044, 1.086, 14.983], [4.262, 4.228, 23.788], [0.762, 9.477, 23.788], [9.514, 1.818, 21.779], [3.754, 3.703, 15.577], [6.11, 0.67, 18.043], [7.762, 9.476, 23.788], [7.658, 9.88, 18.334], [4.564, 1.935, 16.071], [6.133, 7.149, 19.683], [4.263, 9.476, 23.788], [4.434, 4.75, 18.494], [6.013, 9.793, 21.968], [6.01, 1.82, 21.779], [9.513, 9.793, 21.968], [3.131, 1.243, 14.803], [4.051, 9.525, 16.217], [0.578, 4.695, 18.363], [2.511, 8.326, 23.359], [4.259, 7.036, 23.726], [0.569, 5.925, 19.974], [9.513, 3.076, 23.361], [6.054, 1.125, 15.14], [4.262, 5.661, 22.258], [7.764, 4.227, 23.789], [7.764, 7.034, 23.729], [4.264, 1.786, 23.735], [9.462, 7.132, 19.668], [2.512, 4.545, 21.97], [4.506, 5.943, 20.082], [5.964, 3.394, 17.914], [9.513, 4.54, 21.966], [6.012, 3.076, 23.362], [9.513, 8.325, 23.359], [7.808, 8.382, 19.735], [0.762, 7.034, 23.732], [4.264, 0.414, 22.263], [2.506, 7.072, 21.774], [2.509, 4.034, 18.35], [0.763, 1.786, 23.734], [5.649, 8.613, 18.41], [7.74, 4.505, 18.421], [0.841, 10.033, 18.332], [2.514, 1.824, 21.78], [7.766, 0.63, 20.107], [9.617, 1.974, 19.594], [2.512, 3.078, 23.363], [0.668, 0.508, 20.159], [4.326, 0.556, 20.098], [2.468, 2.265, 19.547], [6.014, 4.544, 21.97], [6.013, 7.069, 21.776], [5.978, 1.966, 19.64], [7.778, 5.815, 20.129], [0.693, 3.249, 20.008], [6.292, 5.941, 18.076], [7.764, 0.411, 22.261], [0.762, 5.663, 22.258], [2.52, 9.199, 18.75], [1.225, 8.425, 14.385], [7.762, 1.784, 23.73], [0.764, 0.413, 22.262], [1.03, 5.85, 16.726], [7.764, 5.66, 22.259], [9.516, 7.069, 21.776], [6.012, 8.326, 23.358], [2.513, 9.797, 21.971], [9.279, 0.628, 17.975], [3.332, 9.288, 12.943], [7.501, 10.354, 14.69], [3.444, 3.206, 12.542], [7.914, 10.214, 12.719], [7.841, 9.273, 16.456], [10.402, 1.528, 16.286], [3.9, 6.145, 17.184], [5.606, 7.476, 16.074], [7.757, 3.121, 19.838], [3.236, 6.296, 12.695], [3.458, 0.822, 11.263], [10.057, 8.512, 18.35], [2.656, 9.765, 14.816], [2.128, 2.932, 14.015], [9.715, 7.324, 16.181], [6.665, 8.509, 14.216], [3.573, 1.451, 17.763], [2.724, 5.543, 15.726], [1.094, 10.288, 16.281], [0.868, 3.063, 15.557], [3.79, 6.839, 14.6]]}, "structure_after_r2SCAN": {"cell_angstrom": [10.5, 10.5, 29.0], "elements": "Si O Si O O O O O O Si O O O O Si Si O Si O Si O O O O Si O Si Si O O Si O O Si Si Si O O O Si O Si O O O Si Si Si Si O O O O O O O O O O O Si Si O O Si O O Si O O O O Hf O O O O O O O O O O O Hf Hf Hf O Hf O O O O O Hf Hf O O Hf O Hf O O O Hf O O O O Hf Hf O O Hf O O O O Hf Hf O O Hf Hf O O Hf O O Hf O O O Hf Hf O O O Hf O Hf O Hf O O O Sn O O O Sn O Ca O Sn O O Sn Sn Ca O O Sn O O O", "tags": "1110101011001010111000011000011000001001101011011110011011100010000111001111212221121112122211122121222212112221222121112112111221111221122122221111111111111111111111", "positions_angstrom": [[3.995, 9.799, 11.538], [0.347, 0.781, 10.345], [0.348, 8.339, 13.037], [9.895, 1.526, 6.14], [9.426, 7.828, 13.691], [2.95, 8.216, 5.418], [0.137, 9.826, 12.462], [3.954, 6.67, 8.842], [6.725, 1.649, 11.654], [6.993, 0.044, 11.444], [7.539, 0.433, 5.371], [5.524, 9.154, 5.342], [0.948, 7.303, 11.904], [8.316, 4.594, 7.783], [7.853, 7.265, 13.753], [4.426, 3.384, 8.665], [2.041, 2.693, 10.269], [7.26, 4.313, 8.949], [9.265, 1.87, 11.895], [0.412, 2.685, 6.682], [1.203, 8.597, 7.329], [1.874, 0.763, 8.307], [1.94, 2.366, 6.266], [7.232, 5.541, 10.0], [8.132, 5.522, 11.331], [10.326, 4.081, 6.118], [7.068, 9.426, 5.813], [8.041, 10.284, 8.412], [0.317, 2.795, 8.311], [6.042, 8.115, 9.517], [0.06, 0.888, 11.95], [9.375, 7.399, 7.363], [2.1, 6.208, 6.912], [9.219, 7.242, 5.746], [4.06, 9.236, 6.072], [2.875, 1.327, 7.117], [1.863, 4.837, 13.779], [3.12, 4.274, 8.337], [8.546, 5.795, 5.42], [7.96, 2.663, 11.378], [5.597, 9.791, 11.63], [1.636, 7.568, 6.139], [7.568, 6.667, 12.294], [5.764, 4.244, 8.312], [7.838, 3.051, 9.802], [3.396, 2.393, 11.109], [8.265, 1.59, 6.248], [4.503, 8.174, 9.055], [0.392, 6.723, 10.47], [4.594, 3.01, 10.218], [7.677, 10.28, 9.981], [0.289, 7.352, 5.213], [3.415, 0.221, 6.073], [9.688, 5.73, 10.886], [3.614, 8.895, 10.23], [9.588, 9.929, 8.076], [7.954, 4.107, 12.127], [1.162, 1.601, 12.867], [7.824, 6.317, 15.044], [7.849, 1.303, 7.827], [10.303, 8.498, 8.126], [2.657, 5.803, 8.386], [1.527, 5.969, 9.586], [7.112, 9.356, 7.445], [8.732, 4.411, 6.239], [4.313, 8.902, 7.623], [8.168, 8.371, 5.211], [1.092, 1.768, 9.322], [1.118, 1.42, 17.878], [10.409, 8.023, 9.657], [4.19, 2.051, 7.763], [7.878, 3.098, 5.746], [4.298, 9.748, 17.966], [4.435, 2.935, 19.624], [9.31, 5.618, 17.745], [9.544, 3.061, 17.598], [0.851, 3.921, 23.507], [9.079, 1.023, 14.835], [4.353, 3.922, 23.507], [0.852, 9.17, 23.508], [9.604, 1.512, 21.498], [3.762, 3.581, 15.426], [6.207, 0.415, 17.774], [7.853, 9.169, 23.507], [7.741, 9.608, 18.136], [4.79, 1.89, 15.996], [6.24, 6.866, 19.421], [4.354, 9.17, 23.507], [4.488, 4.545, 18.206], [6.103, 9.487, 21.688], [6.101, 1.514, 21.498], [9.604, 9.487, 21.687], [3.263, 1.134, 14.707], [4.081, 9.197, 16.002], [0.665, 4.405, 18.05], [2.602, 8.02, 23.078], [4.349, 6.73, 23.445], [0.653, 5.615, 19.674], [9.604, 2.77, 23.08], [6.124, 0.983, 14.947], [4.353, 5.355, 21.977], [7.855, 3.92, 23.508], [7.855, 6.728, 23.448], [4.354, 1.48, 23.454], [9.557, 6.814, 19.392], [2.602, 4.239, 21.689], [4.592, 5.69, 19.801], [5.96, 3.131, 17.471], [9.604, 4.234, 21.685], [6.103, 2.77, 23.081], [9.604, 8.019, 23.079], [7.917, 8.078, 19.478], [0.853, 6.728, 23.452], [4.354, 0.108, 21.982], [2.597, 6.766, 21.494], [2.598, 3.793, 18.11], [0.854, 1.479, 23.453], [5.765, 8.363, 18.165], [7.806, 4.236, 18.074], [0.912, 9.777, 18.078], [2.605, 1.517, 21.5], [7.837, 0.355, 19.852], [9.691, 1.701, 19.382], [2.603, 2.772, 23.082], [0.696, 0.207, 19.897], [4.427, 0.291, 19.837], [2.584, 2.033, 19.306], [6.104, 4.237, 21.69], [6.104, 6.763, 21.496], [6.037, 1.679, 19.386], [7.863, 5.508, 19.827], [0.756, 2.983, 19.734], [6.365, 5.667, 17.789], [7.854, 0.105, 21.98], [0.852, 5.357, 21.978], [2.6, 8.984, 18.504], [1.328, 8.195, 14.332], [7.853, 1.478, 23.45], [0.854, 0.107, 21.981], [1.132, 5.702, 16.537], [7.855, 5.354, 21.978], [9.606, 6.762, 21.496], [6.103, 8.02, 23.078], [2.604, 9.491, 21.69], [9.378, 0.368, 17.777], [3.312, 9.237, 12.875], [7.596, 10.236, 14.594], [3.466, 3.255, 12.489], [7.983, 10.084, 12.623], [8.007, 9.083, 16.243], [10.387, 1.435, 16.189], [3.96, 6.035, 16.966], [5.666, 7.25, 15.85], [7.795, 2.846, 19.475], [3.294, 5.638, 12.48], [3.521, 0.82, 11.291], [10.172, 8.216, 18.1], [2.664, 9.698, 14.708], [2.213, 2.773, 14.058], [9.854, 7.127, 15.975], [6.74, 8.412, 14.079], [3.708, 1.208, 17.539], [2.792, 5.446, 15.515], [1.089, 10.174, 16.029], [0.912, 2.97, 15.543], [4.049, 6.362, 14.219]]}, "run_times": ["melt and quench of 2 cells with the learned potential PET-MAD, 64 runs (166 atoms): 2,030 to 5,473 s each on 4 vCPUs (AMD EPYC, Intel Xeon).", "r²SCAN relaxation, 126 runs (166 atoms): 122 to 878 s each on 16 vCPUs (AMD EPYC, Intel Xeon).", "HSE06 single point, 4 runs (166 atoms): 543 to 712 s each on 16 vCPUs (AMD EPYC, Intel Xeon)."]}